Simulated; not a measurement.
{"formula": "Cu2SiTe3", "space_group": "Cc", "property": "large polarons", "method": {"name": "r²SCAN+rVV10, by Fröhlich's model and Feynman's solution of it, from the band masses, the Born charges and the vibrations at Γ, with the response to a field in r²SCAN", "program": "dft", "known_error": "In our tests on six simple semiconductors and halides, the electrons' coupling lay within 20% of the value that follows from measurements in five (listed by Devreese, arXiv:cond-mat/0004497) and was half of it in CuCl (whose measured phonon we took from memory), and holes, edges of d or f bands and compounds of Pb, Bi or Po weren't tested."}, "notes": ["Spin–orbit coupling is left out. Where an edge is made of the levels of Te, other than s levels, it can change that carrier's mass severalfold, and the other values change with the mass.", "Masses are in electron masses, at the polar phonons' energy from each band edge, and α is the Fröhlich coupling. The model leaves out short-range forces, which can trap a carrier whatever its α.", "Here k is in the reciprocal vectors of the cell that is given.", "The remaining notes are on the crystal's structure and ground state.", "The ground state's two gaps alone don't show whether spin–orbit coupling has inverted the bands.", "r²SCAN+rVV10 puts Cu's and Ag's filled d levels too high, so such a compound's gap is typically 0.6 to 1.1 eV too narrow, and can close.", "With spin–orbit coupling a gap in r²SCAN+rVV10 is usually too narrow, unless the bands are inverted, so it needn't be nearer the real one than the gap without."], "caution": "Some of these results are doubtful; see the notes after them.", "structure": {"cell": {"a": 7.191, "b": 12.532, "c": 7.208, "beta": 108.97}, "sites": [["Cu", "4a", 0, 0.0851, 0], ["Cu", "4a", 0.0127, 0.2534, 0.5045], ["Si", "4a", 0.0219, 0.415, 0.0201], ["Te", "4a", 0.3799, 0.084, 0.1345], ["Te", "4a", 0.3858, 0.2481, 0.6329], ["Te", "4a", 0.391, 0.4151, 0.1265]], "relaxed_in": "r²SCAN+rVV10", "starting_structure": "a calculated one from the Materials Project"}, "values": {"electron_frohlich_coupling": 0.064, "electron_polaron_binding_meV": 1.9, "electron_polaron_mass_m_e": 0.3, "hole_frohlich_coupling": 0.07, "hole_polaron_binding_meV": 2.1, "hole_polaron_mass_m_e": 0.23, "mean_longitudinal_polar_phonon_meV": 29}, "ground_state": {"method": "r²SCAN+rVV10", "program": "dft", "energy_above_hull_meV_per_atom": 21, "magnetic_order": "none"}, "notes_on_the_results": {"notes": ["ε∞ is 14.43 and ε₀ is 15.6, and 1/ε∞ − 1/ε₀, as a mean over directions, is 0.00532. The longitudinal polar modes that screen most lie between 16 and 45 meV.", "Electrons, at a point near k = (0.34, 1, −0.36): the conductivity mass is 0.30, and α uses ⟨√m⟩² = 0.29. Summed over the polar modes, α is 0.06, and with a mean phonon of 29 meV the length √(ħ/2mω) is 21.0 Å. The polaron is bound by 1.9 meV, and its mass is 0.30. Another valley at the zone-boundary point k = (0, 1, 0), 0.06 eV further from the gap, is left out.", "Holes, at Γ: the conductivity mass is 0.23, and α uses ⟨√m⟩² = 0.40. Summed over the polar modes, α is 0.07, and with a mean phonon of 30 meV the length √(ħ/2mω) is 17.9 Å. The polaron is bound by 2.1 meV, and its mass is 0.23. With the band's anisotropy, the coupling adds to the polaron's mass, to first order, as α = 0.13 would in a round band. By direction and band, the masses run from about 0.054 to 2.8 or more, so one mass stands for them only roughly.", "Each band within 0.12 eV of an edge is calculated out to 0.4 Å⁻¹ from it, and interpolated smoothly between the calculated directions. The conductivity mass is from the carriers' mean squared speed in those bands, by Boltzmann's weights. Their kT is set to two fifths of the phonons' energy, so that a parabolic band's current would be carried at that energy.", "For the coupling and the range of masses, a band is taken as a parabola in each direction, which understates α and the polaron's mass where it flattens further out. Where it doesn't reach the phonons' energy, the parabola is fitted where it comes nearest to that, and is rough. In the coupling, a split-off band counts by its Boltzmann factor at 300 K, or is left out if it's over 0.04 eV away and flat in some direction. A polaron's mass is the conductivity mass times the factor that Feynman's whole solution gives for the ellipsoid that best fits its band.", "With so narrow a calculated gap, ε∞ and a light band's mass can be far off, and the polarons' values with them.", "Spin–orbit coupling may invert the bands, and these values, which leave it out, could then be far off.", "The remaining notes are on the crystal's structure and ground state.", "Only estimates put some other structures of this formula higher, so one may still be lower. They rest on stored DFT results in the DFT code's r²SCAN, shifted by a fit to the scale of the DFT code's r²SCAN+rVV10. Only the shift depends on structures that a learned potential relaxed."]}, "run_times": {"this_property": ["r²SCAN+rVV10 finite-difference Γ-point phonons with their ground state (12 atoms, 135 k-points): 18 s on one H100 GPU.", "r²SCAN DFPT permittivity and Born charges with their ground state (12 atoms, 135 k-points, further k-points of its own for the field's response): 14 min on 4 vCPUs (Intel Xeon 6975P-C).", "r²SCAN+rVV10 single point with band energies, 4 runs (12 atoms, 80 k-points): from 9 s (bands at 10 k-points) to 34 s (bands at 196 k-points) on 16 vCPUs (AMD EPYC), summing to 82 s.", "r²SCAN+rVV10 single point with band energies (12 atoms, 80 k-points, bands at 5 k-points): 28 s on 4 vCPUs (Intel Xeon).", "r²SCAN+rVV10 single point with band energies (12 atoms, 80 k-points, bands at 169 k-points): 98 s on 4 vCPUs (Intel Xeon).", "Together these used 85 vCPU-minutes and 18 s of an H100."]}}